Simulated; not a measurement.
{"formula": "CuPt4S8", "space_group": "R-3m", "property": "optical response and colour of a metal", "method": {"name": "r²SCAN", "program": "dft", "known_error": "In our tests on 21 metals, its reflectance near 633 nm missed the measured one by 4 percentage points in the median, but by 19 to 28 in copper, TiN and AuAl₂, and in an earlier test by 38 in VN."}, "notes": ["The spectrum is that of independent particles, without local fields or spin–orbit coupling. The free electrons' damping isn't calculated, but taken as 0.1 eV. The transitions between bands are smeared by 0.1 eV, and their lifetimes, which would smooth peaks and dips, are left out.", "A reflectance is a flat surface's at normal incidence, and the colour is that of its mirror reflection in daylight. They and ε are means over polarisations. The film is free-standing and has that mean ε, and the sunlight is AM1.5G. The sphere is far smaller than the wavelength, and a value for a range is a mean over photon energy.", "The lowest plasmon is taken as the first energy at which ε₁ rises through zero with an ε₂ under 2, or under 5 if that zero is sharp. The strongest peak of energy loss can lie far higher. Over 8 eV ε₁ often grazes zero, so the plasmon can be many eV wide, and another zero could have counted. Its energy hasn't been tested against measurement."], "values": {"unscreened_plasma_energy_of_free_electrons_eV": 2.65, "least_unscreened_plasma_energy_over_polarisations_eV": 1.91, "polarisation_of_plasmon_and_onset": "across c", "lowest_plasmon_eV": 21.06, "interband_onset_eV": null, "reflectance_percent": {"450 nm": 43, "550 nm": 40, "633 nm": 40, "650 nm": 40}, "permittivity_at_633_nm": {"ε1": 9.3, "ε2": 12}, "interband_ε2": {"0.5 eV": 17, "0.75 eV": 13, "1 eV": 14, "1.25 eV": 8.0, "1.5 eV": 8.2, "2 eV": 12, "3 eV": 13, "5 eV": 5.2}, "colour_CIELAB": {"L*": 70, "a*": 1, "b*": -3, "C*": 3}, "sunlight_absorbed_by_an_opaque_piece_percent": 60, "daylight_through_a_10_nm_film_percent": 33, "width_of_hyperbolic_range_eV": 0.0, "absorption_of_a_small_sphere_in_water_um2_per_um3": {"400 to 700 nm": 12, "700 to 1350 nm": 5.7}, "mean_interband_ε2_from_800_to_2500_nm": 11}, "structure": {"cell": {"a": 7.082, "c": 17.13}, "sites": [["Cu", "3a", 0, 0, 0], ["Pt", "3b", 0, 0, 0.5], ["Pt", "9d", 0.5, 0, 0.5], ["S", "6c", 0, 0, 0.2396], ["S", "18h", 0.1604, 0.8396, 0.0921]], "relaxed_in": "r²SCAN", "starting_structure": "a calculated one from the Alexandria database"}, "ground_state": {"method": "r²SCAN", "program": "dft", "energy_above_hull_meV_per_atom": 78, "magnetic_order": "none"}, "notes_on_the_results": {"notes": ["The free electrons' plasma energy is 2.65 eV (2.9 across c and 1.9 along c). The plasmon is given for light polarised across c, where the crystal conducts best. That polarisation's ε₁ first rises through zero at 0.65 eV, but with an ε₂ of 14 that is too damped to count as a plasmon. The lowest zero that is sharp, or has little loss, is the plasmon at 21.06 eV.", "Up to 8 eV, the mean ε₂ of the transitions between bands has local peaks of 23 at 0.4 eV, 18 at 0.9 eV, 15 at 2.8 eV and 7.2 at 7.4 eV. For light polarised across c, the ε₂ of the transitions between bands is already over 1 at 0.3 eV, the lowest energy that is looked at, so no onset is given. A clear window, in which it stays under 1 just above the plasmon, is looked for only where the plasmon lies under 5 eV.", "Between 0.5 and 5 eV, a small sphere of it in water absorbs with its most prominent peak at 1.12 eV, where its cross-section for each volume is 6.9 μm² per μm³ and ε is 1.1 + 11i for the polarisation that absorbs most. By 5 eV that cross-section has risen further, to 56. The sphere's plasmon needs ε₁ near −3.5 and a small ε₂.", "From 4.30 eV to 5.30 eV, ε₁ is negative for one polarisation and positive for another, and that is the widest of several such stretches. But to count as hyperbolic it has to be larger in size than ε₂ in both, and no such range is 0.05 eV wide. Within that stretch it comes nearest at 4.52 eV, where ε is −1.4 + 7.9i across c and 2.3 + 3.5i along c."]}, "run_times": {"this_property": ["r²SCAN single point with independent-particle optics (13 atoms, 6×6×6 k-mesh, 162 bands, k·p interpolation between the k-points): 82 s on 4 vCPUs (AMD EPYC)."]}}